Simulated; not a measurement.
{"formula": "Tb2Ni2Zn", "space_group": "Immm", "property": "Bader charges", "method": {"name": "r²SCAN, with Bader's analysis of the density", "program": "our DFT code", "known_error": "In our tests on ten compounds of lanthanides with 4f in the core, our DFT code's charge on the lanthanide was 0.03 to 0.08 e higher than VASP's, and no other element's differed by more."}, "notes": ["A Bader charge is not an oxidation state: in a salt it's usually smaller, and in an alloy it also counts how the atoms share the space.", "Our own script averages the atoms' charges, and gives any maximum of the density on a bond between two like atoms of a non-metal or metalloid to those atoms.", "Electrons between the atoms, as in an electride, count as an atom's unless the density has a maximum there.", "The remaining notes are on the crystal's structure and ground state.", "Tb is calculated as trivalent, with its 4f electrons held in the core, so their moment and levels are left out. Its PAW file is pslibrary's, regenerated with an added f projector that was set by agreement with VASP."], "caution": "The crystal's structure or ground state is in some doubt; see the notes after the results.", "values": {"mean_charges_e": {"Tb": 1.32, "Ni": -1.05, "Zn": -0.54}, "mean_basin_volumes_Å3": {"Tb": 17.9, "Ni": 18.4, "Zn": 18.3}}, "structure": {"cell": {"a": 4.225, "b": 5.325, "c": 8.07}, "sites": [["Tb", "4i", 0, 0, 0.298], ["Ni", "4g", 0, 0.2677, 0], ["Zn", "2b", 0, 0.5, 0.5]], "relaxed_in": "r²SCAN", "starting_structure": "a calculated one from the Materials Project"}, "ground_state": {"method": "r²SCAN", "program": "our DFT code", "energy_above_hull_meV_per_atom": 0, "magnetic_order_without_4f_moments": "none"}, "notes_on_the_results": {"notes": ["The remaining notes are on the crystal's structure and ground state.", "Learned potentials relaxed some other structures of this formula and put them higher, and DFT didn't calculate them, so one may still be lower."]}, "run_times": {"this_property": ["Our DFT code, r²SCAN single point with Bader charges (5 atoms, 1,152 k-points): 34 s on 4 vCPUs (AMD EPYC)."]}}